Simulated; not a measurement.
{"formula": "ScPt2", "space_group": "I4_1/amd", "property": "plasma frequency and Fermi velocity", "method": {"name": "r²SCAN", "program": "The DFT code and BoltzTraP2 26.3.1", "known_error": "In our tests on 28 metals, its plasma frequencies missed the measured ones by 13% in the median and were mostly too high, most of all in the magnets Fe and FeSn, at 1.7 and 2.6 times the measured."}, "notes": ["BoltzTraP2 interpolated the bands from 119 irreducible k-points. The sums over the Fermi surface are at 300 K, without spin–orbit coupling. The plasma frequency is Drude's, unscreened. All electrons are taken to have one mean free path λ, which isn't calculated. Correlations that make electrons heavier are left out."], "values": {"plasma_frequency_eV": 3.84, "rms_fermi_velocity_1e5_m_per_s": 5.07, "resistivity_times_mean_free_path_1e-16_ohm_m2": 18.1, "lowest_plasma_frequency_eV": 2.54, "highest_plasma_frequency_eV": 4.34, "resistivity_times_mean_free_path_along_best_axis_1e-16_ohm_m2": 14.3, "resistivity_times_mean_free_path_along_worst_axis_1e-16_ohm_m2": 38.1}, "structure": {"origin_choice": 2, "cell": {"a": 3.963, "c": 24.909}, "sites": [["Sc", "8e", 0, 0.25, 0.2982], ["Pt", "8e", 0, 0.25, 0.1242], ["Pt", "8e", 0, 0.25, 0.7912]], "relaxed_in": "r²SCAN", "starting_structure": "a calculated one, made by putting other elements into a structure from the Materials Project or the Crystallography Open Database and relaxing it with the learned potential PET-OMat"}, "ground_state": {"method": "r²SCAN", "program": "dft", "energy_above_hull_meV_per_atom": 0, "magnetic_order": "none"}, "notes_on_the_results": {"notes": ["The plasma frequency is 4.34 eV in the ab plane and 2.54 along c, with a root mean square of 3.84. On their own k-mesh, these sums have 0.36 states per eV and atom at the Fermi level.", "The resistivity times λ is 14.3 × 10⁻¹⁶ Ω m² in the ab plane and 38.1 along c, with a harmonic mean of 18.1."]}, "run_times": {"this_property": ["r²SCAN single point with band energies (12 atoms, 256 k-points, bands at 51 k-points): 18 s on 4 vCPUs (AMD EPYC).", "r²SCAN single point with band energies, 2 runs (12 atoms, 256 k-points): 11 s (bands at 119 k-points) and 25 s (bands at 320 k-points) on 16 vCPUs (AMD EPYC).", "BoltzTraP2, band interpolation and Boltzmann transport, 2 runs (12 atoms, 8 bands): 5 s (51 irreducible k-points) and 6 s (119 irreducible k-points) on 4 vCPUs.", "Together these used 12 vCPU-minutes."]}}